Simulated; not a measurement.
{"fragment": "cyclo[CH(O)CHCHCHCH]", "formula": "C5H5O", "face": "Ir(211)", "about": "Part of a network of reactions for the thermal atomic layer deposition of Ir on itself. The slab was cut from the crystal at rev-vdW-DF2's lattice (a = 3.859 Å), and is 8.5 Å thick, with its lowest 50% of atoms held. It has (111) terraces three atoms wide, between (100) steps. In rev-vdW-DF2's tests of this slab with Cl, CO and an adatom, a finer k-mesh than the energies' moved an energy of adsorption by up to 0.008 eV (0.4%), a wider cell (where the site was the same) by 0.009 eV (0.5%), and more held layers by 0.02 eV (1.2%), where the percentages are of those energies' mean size.", "method": "Plane-wave PAW DFT. rev-vdW-DF2 made the structures and vibrations, from starts that learned potentials proposed, and r²SCAN+rVV10, optB88-vdW and RPBE are single points on those structures. optB88-vdW is close kin to rev-vdW-DF2, so their agreement shows little, and RPBE has no dispersion, so it binds large fragments too weakly. A star marks what is adsorbed. Each fragment is alone in its cell on a clean face, where a film that grows is crowded and rough. Energies are electronic, with no zero-point energy unless they say so. The slab is Ir72, with its lowest 36 atoms held, in a cell of 1.09 nm² by 25 Å, with a dipole correction. Its k-mesh is 2×2 shifted for structures and 3×3 shifted for energies, which are extrapolated from a Gaussian smearing of 0.2 eV. Each energy had a search for lower electronic states. rev-vdW-DF2's also tested for a magnet, and the other methods have spin only where it found one. Free molecules and solids were relaxed in rev-vdW-DF2 too, in cells and meshes of their own, and each method has one cutoff for them and the slab. Atoms count as bonded within 1.22 times the sum of their covalent radii plus 0.1 Å, and hollows of different stacking aren't told apart. Wavenumbers are with the slab held still, so by the reduced mass the stretch of a bond to one of its atoms is too low, by up to about half where that atom is much the lighter.", "search": "The learned potential PET-MAD relaxed 112 starts, which were made by docking it at random sites. It then tried 96 changes to the lowest. Another learned potential relaxed 144 more starts. DFT relaxed 4 of the proposed structures.", "known_errors": ["Against 9 binding energies of H, O and small molecules on Ru, Rh and Ir, derived from measurements, the mean absolute error was 0.33 eV (29% of the mean size) in rev-vdW-DF2, 0.49 (43%) in r²SCAN+rVV10, 0.33 (29%) in optB88-vdW and 0.29 (25%) in RPBE. In rev-vdW-DF2, all of them were too strong. RPBE's error is mostly that of NH₃ and two alkanes, which it binds too weakly or not at all. In rev-vdW-DF2, 7 differences between them of over 0.2 eV (0.61 on average) were 25% off, and 100% had the right sign. So rev-vdW-DF2 missed our pass mark (0.2 eV and 25%, with differences under 50% off and 85% right in sign). Trends between faces are barely tested. No measured case had a halogen, a precursor or a large ligand, or was on Mo or a compound.", "A random 75 early fragments were searched again, about three times as hard and from another seed. In rev-vdW-DF2 that found a state over 0.1 eV lower (3% of a mean formation energy) in 6 of them, by at most 0.8 eV. The larger ones among them had had about 50 to 65 starts on PET-MAD, where later ones have 112."], "first_starts_that_became_something_else_on_PET-MAD": {"cyclo[C(O)CHCHCHCH]* + H*": 23, "cyclo[CCHCH(O)CHCH]* + H*": 4, "[CH]1[CH][CH]2[O][CH]2[CH]1*": 3, "CHCHCHCHCHO*": 3, "others": 3}, "formation_energy_eV": {"reaction": "H2O(g) + 5 CH4(g) → cyclo[CH(O)CHCHCHCH]* + 8.5 H2(g)", "rev-vdW-DF2": 3.83, "r²SCAN+rVV10": 4.24, "optB88-vdW": 3.89, "RPBE": 5.9, "range": "2.07 eV, 46% of their mean size (0.41 eV without RPBE)", "signs": "agree"}, "in_rev-vdW-DF2": {"bonded": "O to 1 Ir; C to 1 Ir (×4)", "bonds_to_the_slab_Å": {"O1–Ir(s)": [2.0], "C4–Ir(s)": [2.13], "C6–Ir(s)": [2.19], "C8–Ir(s)": [2.19], "C10–Ir(s)": [2.13]}, "own_bonds_Å": {"O1–C2": 1.41, "C2–C4": 1.54, "C4–C6": 1.44, "C6–C8": 1.48, "C2–C10": 1.54, "C8–C10": 1.44}, "bader_charge_e": -0.48, "bader_charges_e": {"O1": -0.91, "C2": 0.55, "C4": -0.11, "C6": -0.09, "C8": -0.09, "C10": -0.11}, "work_function_eV": {"clean": 5.53, "with_it": 4.8}, "d_band_centre_of_the_bonded_atoms_when_clean_eV": -2.03, "largest_move_of_a_slab_atom_Å": 0.09, "wavenumbers_cm-1": "132 133 136 352 352 422 466 476 574 580 729 749 790 811 845 887 910 954 957 1001 1032 1048 1182 1228 1253 1293 1299 1368 2857 3075 3078 3090 3100", "poses_and_their_eV_above_it_on_the_structures_mesh": [["O to 1 Ir; C to 1 Ir (×4)", 0.0], ["O to 1 Ir; C to 1 Ir (×4)", 0.4], ["O to 1 Ir; C to 1 Ir (×4)", 0.46], ["O to 2 Ir; C to 1 Ir (×4)", 0.68]], "structure_Å": "O1 0.00 0.00 1.30; C2 0.69 0.84 2.20; H3 0.40 0.49 3.21; C4 2.22 0.82 2.07; H5 2.77 -0.01 2.52; C6 2.72 2.16 2.03; H7 3.72 2.47 2.33; C8 1.57 3.10 2.03; H9 1.68 4.14 2.33; C10 0.36 2.34 2.07; H11 -0.56 2.71 2.52; Ir(s) 0.30 0.37 -0.64; Ir(s) 2.79 1.22 0.05; Ir(s) 0.64 2.98 0.05"}, "run_times": ["a search for a fragment's poses with the learned potential PET-MAD (83 atoms): 981 s on 16 vCPUs (Intel Xeon).", "relaxations with a learned potential, and not DFT (83 atoms): 21 s on one shared H100.", "rev-vdW-DF2 relaxation of a slab, 5 runs (72 to 83 atoms): 37 to 416 s each on 16 vCPUs (AMD EPYC, Intel Xeon).", "rev-vdW-DF2 single point on a slab, with a search for lower electronic states, 3 runs (72 to 83 atoms): 23 to 352 s each on 16 vCPUs (AMD EPYC).", "r²SCAN+rVV10 single point on a slab, with a search for lower electronic states, 2 runs (72 to 83 atoms): 120 to 235 s each on 16 vCPUs (AMD EPYC).", "optB88-vdW single point on a slab, with a search for lower electronic states, 2 runs (72 to 83 atoms): 48 to 80 s each on 16 vCPUs (AMD EPYC).", "RPBE single point on a slab, with a search for lower electronic states, 2 runs (72 to 83 atoms): 37 to 75 s each on 16 vCPUs (AMD EPYC, Intel Xeon).", "rev-vdW-DF2 force constants of an adsorbate by finite differences in the DFT code, 2 runs (83 atoms): 518 to 660 s each on 16 vCPUs (AMD EPYC)."]}